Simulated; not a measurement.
{"formula": "Ni4GaB", "space_group": "Immm", "property": "electric field gradients and quadrupole couplings", "method": {"name": "r²SCAN", "program": "our DFT code", "known_error": "In our tests on 74 crystals, 83 quadrupole couplings of various elements lay typically 10% from the measured ones, and within 25% four times in five, though small ones can be far off."}, "notes": ["The gradients are for atoms at rest. Vzz is the tensor's principal value of largest size. A coupling is the size of eQVzz/h, for the isotope's tabulated quadrupole moment Q (Stone, IAEA, INDC(NDS)-0833, 2021). A site's number counts its element's sites in the structure's order."], "caution": "Some of these results are doubtful; see the notes after them.", "structure": {"cell": {"a": 4.265, "b": 5.152, "c": 11.176}, "sites": [["Ni", "4g", 0, 0.2789, 0], ["Ni", "4i", 0, 0, 0.1795], ["Ni", "8l", 0, 0.2429, 0.3797], ["Ga", "4j", 0.5, 0, 0.3054], ["B", "4e", 0.3002, 0, 0]], "relaxed_in": "r²SCAN", "starting_structure": "a calculated one from the Alexandria database"}, "values": {"sites": {"Ni1": {"Vzz_1e21_V_per_m2": -1.86, "asymmetry": 0.36, "isotope": "61Ni", "quadrupole_coupling_size_MHz": 7.29, "highest_NQR_line_MHz": 3.72}, "Ni2": {"Vzz_1e21_V_per_m2": 0.86, "asymmetry": 0.5, "isotope": "61Ni", "quadrupole_coupling_size_MHz": 3.35, "highest_NQR_line_MHz": 1.75}, "Ni3": {"Vzz_1e21_V_per_m2": -1.1, "asymmetry": 0.79, "isotope": "61Ni", "quadrupole_coupling_size_MHz": 4.31, "highest_NQR_line_MHz": 2.37}, "Ga": {"Vzz_1e21_V_per_m2": -3.33, "asymmetry": 0.31, "Vzz_axis": "along c", "isotope": "69Ga", "quadrupole_coupling_size_MHz": 13.8, "highest_NQR_line_MHz": 7.0}, "B": {"Vzz_1e21_V_per_m2": 0.44, "asymmetry": 0.02, "isotope": "11B", "quadrupole_coupling_size_MHz": 0.429, "highest_NQR_line_MHz": 0.214}}}, "ground_state": {"method": "r²SCAN", "program": "our DFT code", "energy_above_hull_meV_per_atom": 60, "magnetic_order": "none"}, "notes_on_the_results": {"notes": ["By Löwdin's projections, Ga's p orbital along the axis of Vzz holds 0.93 electrons, and the two across it 0.90 each on average. These counts move charge from anions to cations, so they compare only between sites with like neighbours, and to about 0.03 electron. In our tests an imbalance of under 0.2 electron followed the gradient poorly.", "The gradient at Ni1, Ni2 and Ni3 is less sure than the known error says. In our repeats of gradients over 0.3 × 10²¹ V/m² that passed our other checks, our DFT code's and VASP's sizes differed by over a quarter at 17 of 48 sites of Ni and 12 of 44 of Ir, against 4% of all others.", "At Ni1, Ni2, Ni3 and B, a coarser mesh of k-points may change the gradient by up to a quarter, or by 0.04 × 10²¹ V/m² where it is small."]}, "run_times": {"this_property": ["Our DFT code, r²SCAN single point with electric field gradients, 2 runs (12 atoms): 19 s (768 k-points) and 27 s (2,000 k-points) on 16 vCPUs.", "Our DFT code, r²SCAN single point (12 atoms, 768 k-points): 24 s on 16 vCPUs (Intel Xeon).", "Together these used 19 vCPU-minutes."]}}